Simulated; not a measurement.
{"formula": "Na3Ba2US6", "space_group": "C2/m", "property": "effective masses", "method": {"name": "r²SCAN+rVV10 without spin–orbit coupling or phonons, as the bare bands' conductivity masses, averaged over each edge's carriers at 300 K", "program": "The DFT code and BoltzTraP2 26.3.1"}, "notes": ["A carrier's mass is the harmonic mean over directions.", "The distance to the next band is the least at one k-point, among the states within 0.1 eV of the edge.", "The moments are held in their order, which a real crystal may have lost at 300 K. Another order, even of nearly the same energy, can halve or double a heavy mass.", "Values are capped at 50 mₑ. A heavier mass is only rough, and the interpolation's noise can make it far too light.", "In reality an actinide's 5f bands are much changed by spin–orbit coupling and by correlation, which are left out, so the figures for any edge that is made of them are only a rough guide.", "The remaining notes are on the crystal's structure and ground state.", "A partly filled 5f shell has several states in r²SCAN, and a calculation can end in one that is up to 0.1 eV per atom above the lowest, with another gap and another ranking of the magnetic orders.", "The ground state's moments on uranium are the spins alone, without the orbital moments that spin–orbit coupling brings. The real moments on uranium, and their order, may be quite different, or they may vanish.", "r²SCAN puts the filled 5f levels of uranium too high and the empty ones too low, so the real gap may be much wider than r²SCAN's.", "With spin–orbit coupling a gap in r²SCAN+rVV10 is usually too narrow, so it needn't be nearer the real one than the gap without.", "r²SCAN+rVV10 can choose the wrong magnetic order, or give one to a crystal that really has none."], "caution": "Some of these results are doubtful; see the notes after them.", "values": {"electron_mass_mₑ": 11, "electron_masses_by_direction_mₑ": {"along b": 6.2, "along a": 10, "normal to the ab plane": "over 50"}, "electron_density_of_states_mass_mₑ": 14, "effective_density_of_conduction_states_at_300_K_per_cm3": 1.3e+21, "distance_to_the_next_conduction_band_of_its_spin_eV": 0.01, "hole_mass_mₑ": "over 50", "hole_masses_by_direction_mₑ": {"along a": "over 50", "along b": "over 50", "normal to the ab plane": "over 50"}, "hole_density_of_states_mass_mₑ": 22, "effective_density_of_valence_states_at_300_K_per_cm3": 2.6e+21, "distance_to_the_next_valence_band_of_its_spin_eV": 0.46}, "structure": {"cell": {"a": 7.491, "b": 13.095, "c": 6.936, "beta": 111.24}, "sites": [["Na", "2a", 0, 0, 0], ["Na", "4g", 0, 0.3458, 0], ["Ba", "4h", 0, 0.1688, 0.5], ["U", "2d", 0, 0.5, 0.5], ["S", "4i", 0.2855, 0, 0.7268], ["S", "8j", 0.2236, 0.3568, 0.7433]], "relaxed_in": "r²SCAN+rVV10", "starting_structure": "a calculated one from the Alexandria database"}, "ground_state": {"method": "r²SCAN+rVV10", "program": "dft", "energy_above_hull_meV_per_atom": 34, "magnetic_order": "antiferromagnetic"}, "notes_on_the_results": {"notes": ["Electrons: 6.15 mₑ along b, 10.1 along a and 1100 normal to the ab plane, with a harmonic mean of 11.4. Their density-of-states mass, with all bands and valleys, is 13.7 mₑ. At the edge's own wavevector, the next band of its spin lies 0.06 eV higher. Among the states within 0.1 eV of the edge, that vertical distance falls to about 0.01 eV.", "Holes: 1100 mₑ along a, 3000 along b and 30000 normal to the ab plane, with a harmonic mean of 2400. Their density-of-states mass, with all bands and valleys, is 22.2 mₑ. At the edge's own wavevector, the next band of its spin lies 0.57 eV lower. Among the states within 0.1 eV of the edge, that vertical distance falls to about 0.46 eV.", "The gap of these bands, 1.49 eV, is well under HSE06's, 2.77, so their edges may be other states than the real ones, or have other shapes.", "The magnetic cell is twice as large as the crystal's primitive cell. That folds the bands, so the next band can be the same one, brought from another wavevector."], "on_the_method": {"known_error": "We have no test on magnets or on bands as narrow as its electrons' and holes', whose masses depend strongly on the functional, and whose real carriers often hop as small polarons."}}, "run_times": {"this_property": ["r²SCAN+rVV10 single point with band energies, 5 runs (24 atoms, 60 k-points, spin-polarised): from 30 s (bands at 1 k-point) to 3.8 min (bands at 320 k-points) on 16 vCPUs (Intel Xeon), summing to 10 min.", "BoltzTraP2, band interpolation and Boltzmann transport (24 atoms, 20 bands, 219 irreducible k-points): 8 s on 4 vCPUs (Intel Xeon).", "Together these used 2.7 vCPU-hours."]}}